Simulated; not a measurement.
{"reaction": "TiCl3(NEt2) → TiCl3(NHEt) + C2H4", "what": "Loss of an alkene from NEt2 in trichloro(diethylamido)titanium, in the gas", "ligands": {"NEt2": "diethylamido", "NHEt": "ethylamido"}, "about": "Each species is calculated as one uncharged molecule in vacuum, in its lowest form found, whatever its form in a real solid, liquid or vapour. Molecules are chosen to fill series, and some have never been made.", "series": ["Loss of an alkene from NEt2 in MCl3(NEt2), in the gas", "Loss of an alkene from X in TiCl3X, in the gas", "Loss of an alkene from NEt2 in Ti(NEt2)Z3, in the gas"], "method": {"program": "The DFT code, in Gaussian basis sets, with all electrons and scalar relativity (X2C).", "structures": "Shapes, conformers and spins were searched with the learned potential OrbMol-v2. The lowest few of each spin were then relaxed in PBE0-D3(BJ), which also gave the harmonic vibrations. That used x2c-TZVPPall on C and H, and the energies' basis on other atoms.", "energies": "Single points on those structures, each with a search for lower electronic states, in x2c-TZVPPall (quadruple zeta from K on) with added diffuse functions, and with no counterpoise correction. Open shells are unrestricted, and so is a singlet where that lowers it. Each species has the spin that is lowest in ωB97M-V, which is the main method. ωB97M(2) is a double hybrid.", "CCSD(T)": "On restricted Hartree–Fock orbitals, in x2c-TZVPPall, plus MP2's change on going to x2c-QZVPPall with added diffuse functions. Hf to Hg instead have cc-pwCVTZ-PP and cc-pwCVQZ-PP, with core potentials. The valence is correlated, with any shells just under it, and the rest is frozen. It isn't extrapolated to a complete basis.", "thermal_terms": "An ideal gas at 1 bar, of rigid rotors with PBE0-D3(BJ)'s unscaled harmonic vibrations. The entropy of modes under about 100 cm⁻¹ is damped by Grimme's formula. Only one conformer counts, so entropies and free energies of floppy molecules are rough. All the methods share these terms, and the spin–orbit shift.", "charges_and_bond_orders": "Intrinsic charges and spin populations come from the DFT code's own form of intrinsic atomic orbitals, and bond orders are Wiberg–Mayer indices in similar orbitals.", "spin_orbit_coupling": "Only degenerate radicals' first-order lowering is counted, from their PBE0 orbitals, or for a free atom from the DFT code's built-in PBE atom."}, "check_against_measurements": "This kind of step is unchecked, as the check had no such case. On 16 measured enthalpies of reductive elimination (of H2, CH4, SiH4 or a halogen, mostly from groups 13 and 14), ωB97M-V is off by a mean of 11 kJ/mol (3.7%), and passes the marks that were set beforehand.", "check_of_the_search": "Of 139 random reactions that were searched again, with 2.5 times the effort and other random starts, 0 of 263 species and 2 of 32 saddles came out over 4 kJ/mol lower. The largest fall in a barrier was 41 kJ/mol (13%). The reaction enthalpies moved by a mean of 0.1 kJ/mol (0.04%). That leaves out 1 whose repeat hadn't ended.", "products_less_reactants": {"enthalpy_at_298_K_kJ_per_mol": {"ωB97M-V": 86.2, "PBE0-D3(BJ)": 100.9, "r²SCAN-D4": 91.7, "ωB97M(2)": 93.9, "CCSD(T)": 89.1}, "agreement": "The 5 values agree on its sign. They span 15 kJ/mol, or 17% of ωB97M-V's.", "its_parts_kJ_per_mol": {"ωB97M-V electronic energy": 98.2, "spin–orbit shift": 0.0, "PBE0-D3(BJ) zero-point energy": -15.5, "heating to 298 K": 3.4}, "PBE0-D3(BJ)_entropy_at_298_K_J_per_mol_K": 169, "ωB97M-V_Gibbs_energy_at_1_bar_kJ_per_mol": {"298 K": 36, "500 K": 0, "700 K": -35}, "D3(BJ)_dispersion's_part_of_PBE0's_value_kJ_per_mol": 16.0}, "barrier": {"path": "One step, in the reactant's spin, in which a hydrogen moves from the alkyl group's second carbon to the ligand's donor atom, whose bond to that group breaks. No other mechanism was searched, and one may be faster.", "search": "It's the lowest found in 24 tries with the learned potential OrbMol-v2, refined in PBE0-D3(BJ). It was followed downhill to both sides in PBE0-D3(BJ) too.", "check_against_measurements": "This kind of step is unchecked, as the check had no such case. A check on 9 measured activation energies (of β-hydride elimination from alkyls of B, Al and Ga, and of the decay of SiH4, Si2H6 and GeH4) missed its marks, as only 5 gave a saddle in PBE0. With ωB97M-V added for such saddles, 9 of the same cases give one, and ωB97M-V is off by a mean of 10 kJ/mol (6.3%), and most on Si2H6, whose saddle lies under its products. Its changes between like molecules are 83% off, and too few are clear for a verdict.", "from_the_separate_reactants_to_the_saddle_without_tunnelling": {"enthalpy_at_298_K_kJ_per_mol": {"ωB97M-V": 293.6, "PBE0-D3(BJ)": 288.1, "r²SCAN-D4": 271.1, "ωB97M(2)": 288.2, "CCSD(T)": 290.2}, "agreement": "The 5 values agree on its sign. They span 22 kJ/mol, or 8% of ωB97M-V's.", "its_parts_kJ_per_mol": {"ωB97M-V electronic energy": 316.3, "spin–orbit shift": 0.0, "PBE0-D3(BJ) zero-point energy": -23.7, "heating to 298 K": 1.0}, "PBE0-D3(BJ)_entropy_at_298_K_J_per_mol_K": 6, "ωB97M-V_Gibbs_energy_at_1_bar_kJ_per_mol": {"298 K": 292, "500 K": 290, "700 K": 288}, "D3(BJ)_dispersion's_part_of_PBE0's_value_kJ_per_mol": -2.4}, "saddle_in_PBE0-D3(BJ)": {"imaginary_wavenumber_cm⁻¹": 1567, "breaking": [{"bond": "C–H", "length_Å": 1.276, "order": 0.48}, {"bond": "N–C", "length_Å": 2.298, "order": 0.29}], "forming": [{"bond": "N–H", "length_Å": 1.554, "order": 0.23}], "moving_hydrogen's_intrinsic_charge_e": 0.31, "centre's_intrinsic_charge_e": 1.18, "atoms_Å": "Ti 0.000 0.000 0.000; Cl 0.490 0.064 2.184; Cl -1.823 -1.147 -0.488; Cl -0.039 2.043 -0.868; C 3.454 -1.193 0.876; C 3.283 -0.025 0.142; N 1.340 -0.859 -0.757; C 1.738 -1.536 -1.959; C 1.728 -0.630 -3.177; H 2.306 -1.368 0.349; H 4.103 -1.969 0.489; H 3.281 -1.167 1.944; H 3.657 0.079 -0.869; H 2.832 0.854 0.584; H 1.062 -2.383 -2.122; H 2.742 -1.972 -1.826; H 0.725 -0.242 -3.358; H 2.390 0.227 -3.037; H 2.055 -1.177 -4.063"}}, "rates": {"method": "Transition-state theory for this one path, with no tunnelling or recrossing. It's capped where the step or its reverse would outrun the collisions of hard spheres 5 Å across. It's the forward rate alone, in the high-pressure limit, so a small molecule at a reactor's pressure can be far slower, and a surface far faster. The rates aren't checked against measurements, and an error of 10 kJ/mol changes one 8-fold at 300 °C. The methods share their entropies, whose error can be tenfold too, and isn't in the spread.", "200 °C": {"log10_of_the_rate_per_s": {"ωB97M-V": -19.1, "PBE0-D3(BJ)": -18.5, "r²SCAN-D4": -16.6, "ωB97M(2)": -18.5, "CCSD(T)": -18.7}, "spread_across_methods_in_powers_of_ten": 2.5, "in_ωB97M-V": {"set_by": "the saddle", "ΔH_kJ_per_mol": 295, "log10_of_the_prefactor_of_exp(−ΔH/RT)_per_s": 13.5}}, "300 °C": {"log10_of_the_rate_per_s": {"ωB97M-V": -13.3, "PBE0-D3(BJ)": -12.8, "r²SCAN-D4": -11.3, "ωB97M(2)": -12.8, "CCSD(T)": -13.0}, "spread_across_methods_in_powers_of_ten": 2.1, "in_ωB97M-V": {"set_by": "the saddle", "ΔH_kJ_per_mol": 295, "log10_of_the_prefactor_of_exp(−ΔH/RT)_per_s": 13.6}}, "400 °C": {"log10_of_the_rate_per_s": {"ωB97M-V": -9.2, "PBE0-D3(BJ)": -8.8, "r²SCAN-D4": -7.5, "ωB97M(2)": -8.8, "CCSD(T)": -9.0}, "spread_across_methods_in_powers_of_ten": 1.7, "in_ωB97M-V": {"set_by": "the saddle", "ΔH_kJ_per_mol": 296, "log10_of_the_prefactor_of_exp(−ΔH/RT)_per_s": 13.7}}}, "species": [{"species": "TiCl3(NEt2)", "name": "trichloro(diethylamido)titanium", "formula": "C4H10Cl3NTi", "spin": "singlet", "starts_relaxed": {"by the learned potential": 32, "by DFT, until clearly higher": 3}, "in_PBE0-D3(BJ)": {"bonds_to_the_centre": [{"ligand": "Cl", "count": 1, "distances_Å": {"Ti–Cl": 2.19}, "bond_order": 1.01, "relaxed_force_constant_N_per_m": 241, "ligand's_intrinsic_charge_e": -0.36}, {"ligand": "Cl", "count": 2, "distances_Å": {"Ti–Cl": 2.209}, "bond_order": 0.93, "relaxed_force_constant_N_per_m": 229, "ligand's_intrinsic_charge_e": -0.4}, {"ligand": "NEt2", "count": 1, "distances_Å": {"Ti–N": 1.82}, "bond_order": 1.22, "relaxed_force_constant_N_per_m": 397, "ligand's_intrinsic_charge_e": -0.07}], "angles_degrees": {"Cl–Ti–Cl": [111, 112], "Cl–Ti–N": [107, 108]}, "centre's_charge_e": {"intrinsic": 1.22, "Bader": 2.07}, "dipole_moment_D": 4.53, "highest_filled_level_eV": -7.56, "orbital_gap_eV": 4.82, "zero_point_energy_kJ_per_mol": 376.6, "entropy_at_298_K_J_per_mol_K": 488, "strongest_harmonic_infrared_bands_[cm⁻¹,km/mol]": [[404, 58], [469, 84], [488, 136], [511, 67], [3139, 66]], "atoms_Å": "Ti 0.000 0.000 0.000; Cl 0.101 1.144 1.865; Cl -1.415 -1.686 0.182; Cl -0.526 1.285 -1.719; C 3.320 -2.006 0.981; C 2.889 -0.644 0.463; N 1.658 -0.689 -0.303; C 1.661 -1.443 -1.551; C 2.588 -0.869 -2.604; H 3.561 -2.694 0.170; H 4.213 -1.898 1.598; H 2.533 -2.454 1.589; H 3.681 -0.207 -0.155; H 2.732 0.037 1.299; H 0.637 -1.453 -1.947; H 1.894 -2.492 -1.339; H 2.335 0.171 -2.811; H 3.632 -0.918 -2.291; H 2.494 -1.437 -3.531"}}, {"species": "TiCl3(NHEt)", "name": "trichloro(ethylamido)titanium", "formula": "C2H6Cl3NTi", "spin": "singlet", "starts_relaxed": {"by the learned potential": 24, "by DFT, until clearly higher": 2}, "in_PBE0-D3(BJ)": {"bonds_to_the_centre": [{"ligand": "Cl", "count": 2, "distances_Å": {"Ti–Cl": 2.199}, "bond_order": 0.96, "relaxed_force_constant_N_per_m": 236, "ligand's_intrinsic_charge_e": -0.38}, {"ligand": "Cl", "count": 1, "distances_Å": {"Ti–Cl": 2.184}, "bond_order": 1.02, "relaxed_force_constant_N_per_m": 249, "ligand's_intrinsic_charge_e": -0.35}, {"ligand": "NHEt", "count": 1, "distances_Å": {"Ti–N": 1.826}, "bond_order": 1.23, "relaxed_force_constant_N_per_m": 396, "ligand's_intrinsic_charge_e": -0.13}], "angles_degrees": {"Cl–Ti–Cl": [109, 113], "Cl–Ti–N": [107, 108]}, "centre's_charge_e": {"intrinsic": 1.24, "Bader": 2.08}, "dipole_moment_D": 3.74, "highest_filled_level_eV": -7.95, "orbital_gap_eV": 5.01, "zero_point_energy_kJ_per_mol": 227.0, "entropy_at_298_K_J_per_mol_K": 438, "strongest_harmonic_infrared_bands_[cm⁻¹,km/mol]": [[502, 146], [515, 174], [690, 90], [1126, 85], [3566, 59]], "atoms_Å": "Ti 0.000 0.000 0.000; Cl 2.181 -0.011 -0.279; Cl -0.961 -0.803 -1.806; Cl -0.785 1.950 0.593; C 1.058 -2.814 2.507; C 0.048 -2.539 1.410; N -0.362 -1.146 1.375; H 0.640 -2.585 3.490; H 1.349 -3.866 2.502; H 1.952 -2.206 2.365; H -0.839 -3.172 1.528; H 0.477 -2.793 0.436; H -0.828 -0.832 2.217"}}, {"species": "C2H4", "name": "ethylene", "formula": "C2H4", "smiles": "C=C", "spin": "singlet"}], "run_times": ["search over shapes, conformers and spins, with the learned potential OrbMol-v2, 3 runs (6 to 19 atoms): 14 to 162 s each on 4 vCPUs (AMD EPYC).", "PBE0-D3(BJ) relaxations and vibrations, in the DFT code, 2 runs (13 to 19 atoms): 294 to 720 s each on 8 vCPUs (AMD EPYC).", "single points in four functionals, with PBE0's charges and bond orders, in the DFT code, 3 runs (13 to 19 atoms): 121 to 221 s each on 8 vCPUs (AMD EPYC).", "PBE0-D3(BJ) relaxations and vibrations, in the DFT code (6 atoms): 10 s on 4 vCPUs (AMD EPYC).", "single points in four functionals, with PBE0's charges and bond orders, in the DFT code (6 atoms): 17 s on 4 vCPUs (AMD EPYC).", "CCSD(T) in a triple-zeta basis, and MP2 in a quadruple-zeta one, in the DFT code, 2 runs (19 atoms): 502 to 597 s each on 32 vCPUs (AMD EPYC).", "CCSD(T) in a triple-zeta basis, and MP2 in a quadruple-zeta one, in the DFT code (13 atoms): 251 s on 16 vCPUs (AMD EPYC).", "CCSD(T) in a triple-zeta basis, and MP2 in a quadruple-zeta one, in the DFT code (6 atoms): 5 s on 4 vCPUs (AMD EPYC).", "search for the saddle point, with the learned potential OrbMol-v2 (19 atoms): 319 s on 4 vCPUs (AMD EPYC).", "PBE0-D3(BJ) saddle search and vibrations, in the DFT code (19 atoms): 949 s on 8 vCPUs (AMD EPYC)."]}